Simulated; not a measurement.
{"formula": "CH5ClNO3PZn", "space_group": "P2_1/c", "property": "one free layer's structure and bands, and the energy to peel it off the crystal", "method": {"name": "r²SCAN+rVV10, with HSE06 for the gap that is marked so", "program": "dft", "known_error": "In our tests its exfoliation energies lay within the wide scatter of measurements for three crystals and 35% under the one measurement for a fourth, the gaps of 11 monolayers were on average a fifth narrower than tunnelling spectra give on a substrate (which itself narrows them), and the ionisation energies of three dichalcogenides were within 0.15 eV of the usual values on a substrate, so that with the narrow gaps their affinities came out 0.4 to 0.6 eV too large, while wide-gap BN's ionisation energy was 1.5 eV too small. Those tests were all without HSE06."}, "notes": ["The layers touch through hydrogen atoms and may be held by hydrogen bonds, which hold none of the crystals in our tests.", "Here k is in the reciprocal vectors of the layer's cell.", "The layer's values leave out spin–orbit coupling.", "The shortest contact between the crystal's layers is H–Cl.", "The layer was relaxed with about 14 Å of vacuum between its images, keeping its symmetry, and wasn't tested for distortions or unstable vibrations. Its cell is converged to about 0.3% by its stress, with any steps made between relaxations in fixed cells.", "The space group and the ground state are the bulk crystal's, as are the sizes of the errors in the later notes, though their warnings about the method hold for the layer too.", "The remaining notes are on the crystal's structure and ground state.", "The gap in r²SCAN+rVV10 is typically 20 to 30% too narrow, by our tests."], "caution": "Some of these results are doubtful; see the notes after them.", "values": {"exfoliation_energy_meV_per_Å2": 25.5, "exfoliation_energy_meV_per_atom": 35, "exfoliation_energy_without_relaxing_the_layer_meV_per_Å2": 31.2, "layer_band_gap_eV": 5.52, "layer_gap_is_direct": false, "layer_least_direct_gap_eV": 5.66, "layer_valence_top_at": "a point near k = (0.51, −0.27)", "layer_conduction_bottom_at": "Γ", "layer_band_gap_hse06_eV": 6.53, "layer_ionisation_energy_eV": 7.1, "layer_electron_affinity_eV": 1.58, "layer_magnetic_order": "none", "layer_thickness_between_outermost_nuclei_Å": 6.64, "layer_strain_when_freed_percent": {"least": -3.0, "greatest": 1.0}, "layer_spacing_in_the_crystal_Å": 7.77, "shortest_contact_between_layers_Å": 2.28}, "structure": {"free_layer": {"layer_group_in_its_standard_setting": "p11a", "cell": {"a": 4.707, "b": 7.931, "gamma": 108.47}, "columns": ["element", "x", "y", "height_Å"], "atoms": [["N", 0.9561, 0.1674, -2.033], ["N", 0.4561, 0.6674, 2.033], ["H", 0.3266, 0.2363, -3.319], ["H", 0.1313, 0.3955, -3.232], ["H", 0.8222, 0.0776, -2.691], ["H", 0.8154, 0.2215, -1.507], ["H", 0.0273, 0.0944, -1.34], ["H", 0.5273, 0.5944, 1.34], ["H", 0.3154, 0.7215, 1.507], ["H", 0.3222, 0.5776, 2.691], ["H", 0.6312, 0.8955, 3.232], ["H", 0.8266, 0.7363, 3.319], ["Zn", 0.1088, 0.6911, -1.235], ["Zn", 0.6088, 0.1911, 1.235], ["C", 0.214, 0.304, -2.659], ["C", 0.714, 0.804, 2.659], ["P", 0.472, 0.4211, -1.352], ["P", 0.972, 0.9211, 1.352], ["O", 0.7536, 0.5287, -2.079], ["O", 0.3172, 0.5294, -0.544], ["O", 0.5229, 0.2711, -0.516], ["O", 0.0229, 0.7711, 0.516], ["O", 0.8172, 0.0294, 0.544], ["O", 0.2536, 0.0287, 2.079], ["Cl", 0.3273, 0.8895, -2.775], ["Cl", 0.8273, 0.3896, 2.775]], "relaxed_in": "r²SCAN+rVV10"}, "bulk_crystal": {"cell": {"a": 4.686, "b": 15.547, "c": 8.074, "beta": 107.23}, "sites": [["N", "4e", 0.2089, 0.1039, 0.1727], ["H", "4e", 0.0816, 0.527, 0.2366], ["H", "4e", 0.0421, 0.1326, 0.0767], ["H", "4e", 0.2762, 0.0408, 0.4115], ["H", "4e", 0.2856, 0.0518, 0.1195], ["H", "4e", 0.3854, 0.1471, 0.2116], ["Zn", "4e", 0.4166, 0.6807, 0.8296], ["C", "4e", 0.0955, 0.0738, 0.3163], ["P", "4e", 0.0487, 0.6629, 0.0864], ["O", "4e", 0.2078, 0.6202, 0.9689], ["O", "4e", 0.2097, 0.2212, 0.5068], ["O", "4e", 0.2688, 0.7077, 0.241], ["Cl", "4e", 0.4469, 0.5869, 0.625]], "relaxed_in": "r²SCAN+rVV10", "starting_structure": "a measured one from the Crystallography Open Database"}}, "ground_state": {"method": "r²SCAN+rVV10", "program": "dft", "energy_above_hull_meV_per_atom": 61, "magnetic_order": "none"}, "notes_on_the_results": {"notes": ["The layer changes its shape when it's freed, with atoms moving by up to 0.5 Å.", "Where the edges lie is less sure than the gap, since other valleys may come close.", "In HSE06, by the DFT code, at the same positions and without spin–orbit coupling, the layer's gap is 6.53 eV, direct or nearly so. The crystal's gap in HSE06 is 6.65 eV."]}, "run_times": {"this_property": ["r²SCAN+rVV10 single point, 5 runs (52 atoms, 30 k-points): 9 to 15 s each on 16 vCPUs (AMD EPYC), summing to 59 s.", "r²SCAN+rVV10 single point, 2 runs (26 atoms, 15 k-points, cell with vacuum): 19 to 25 s each on 4 vCPUs (AMD EPYC).", "r²SCAN+rVV10 relaxation in a fixed cell, 7 runs: from 15 s (26 atoms, 15 k-points, cell with vacuum, 7 steps) to 30 s (52 atoms, 30 k-points, 7 steps) on 16 vCPUs (AMD EPYC), summing to 2.2 min.", "r²SCAN+rVV10 single point with band energies, 2 runs (26 atoms, 15 k-points, cell with vacuum): 22 s (bands at 37 k-points) and 27 s (bands at 52 k-points) on 16 vCPUs (AMD EPYC).", "HSE06 single point with band energies (26 atoms, 10 k-points, bands at 2 k-points, cell with vacuum): 24 s on 32 vCPUs (AMD EPYC).", "HSE06 single point with band energies (52 atoms, 10 k-points, bands at 1 k-point): 22 s on 16 vCPUs (AMD EPYC).", "Together these used 86 vCPU-minutes."]}}